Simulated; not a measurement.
{"layers_of": "Cp", "formula": "C5H5", "series": "Only the coverage changes.", "abbreviations": {"Cp": "cyclopentadienyl, C5H5"}, "face": "hexagonal MoSi₂(10-11)", "about": "Part of a network of reactions for the thermal atomic layer deposition of MoSi2 on itself. The slab was cut from the crystal at rev-vdW-DF2's lattice (a = 4.612, c = 6.600 Å), and is 6.8 Å thick, with its lowest 45% of atoms held and Si outermost. In rev-vdW-DF2 it had the lowest surface energy, by only 0.7%, of 24 endings of 6 low-index faces that aren't polar, each in its smallest cell, at chemical potentials midway between those of the film's equilibria with its two neighbouring solids. In rev-vdW-DF2's tests of this slab with Cl, CO and an adatom, a finer k-mesh than the energies' moved an energy of adsorption by up to 0.02 eV (1.5%), a wider cell (where the site was the same) by 0.02 eV (1.3%), and more held layers by 0.03 eV (2.0%), where the percentages are of those energies' mean size. The solid MoSi2 of a cycle's reactions is the usual form, against which this one's static energy is +0.028 eV an atom in rev-vdW-DF2. The film is taken to be this form of the crystal, though it may grow in another, or be amorphous.", "method": "Plane-wave PAW DFT in our DFT code. rev-vdW-DF2 made the structures and vibrations, from starts that learned potentials proposed, and r²SCAN+rVV10, optB88-vdW and RPBE are single points on those structures. optB88-vdW is close kin to rev-vdW-DF2, so their agreement shows little. RPBE has no dispersion, so it binds large fragments too weakly, to the slab and to each other. A star marks what is adsorbed. Energies are electronic, with no zero-point energy unless they say so. PET-MAD ran with D3 dispersion. The slab is Mo18Si42, with its lowest 27 atoms held, in a cell of 1.07 nm² by 25 Å, with a dipole correction. Its k-mesh is 2×2 shifted for structures and 3×3 for energies, which are extrapolated from a Gaussian smearing of 0.2 eV. Each energy had a search for lower electronic states. rev-vdW-DF2's also tested for a magnet, and the other methods have spin only where it found one. Each layer is the lowest that was found with every copy whole and touching the slab, and with no atom of the slab over about 1.8 Å from its site. It has to repeat with the cell, so an order that doesn't fit is missed. Copies may not come within bonding distance, of about 1.25 single bonds, except by metal, Si or B atoms, or as bare P. Nothing here tests a layer against breaking up, or against a compound of the film. The cell holds only a few copies, and some counts can't pack evenly in it. So where the binding jumps, and by how much, depends on the cell as well as on the ligand. ", "known_errors": ["Against 9 binding energies of H, O and small molecules on Ru, Rh and Ir, derived from measurements, the mean absolute error was 0.33 eV (29% of the mean size) in rev-vdW-DF2, 0.49 (43%) in r²SCAN+rVV10, 0.33 (29%) in optB88-vdW and 0.29 (25%) in RPBE. In rev-vdW-DF2, all of them were too strong. RPBE's error is mostly that of NH₃ and two alkanes, which it binds too weakly or not at all. In rev-vdW-DF2, 7 differences between them of over 0.2 eV (0.61 on average) were 25% off, and 100% had the right sign. So rev-vdW-DF2 missed our pass mark (0.2 eV and 25%, with differences under 50% off and 85% right in sign). Trends between faces are barely tested. No measured case had a halogen, a precursor or a large ligand, or was on Mo or a compound.", "Against the 7 densest layers seen in vacuum on Ru and Rh, the mean absolute error was 0.10 of a layer (17% of the mean size) in rev-vdW-DF2, 0.14 (23%) in r²SCAN+rVV10, 0.10 (17%) in optB88-vdW and 0.08 (14%) in RPBE. Ours end where one more molecule binds by under 30 kT, partly at assumed temperatures, and Cl's and Br's were 56% and 31% too dense in rev-vdW-DF2, though slow sticking may limit the measured ones. Against 2 measured falls of binding with coverage on Ru, the mean absolute error was 0.18 eV (41% of the mean size) in rev-vdW-DF2, 0.15 (34%) in r²SCAN+rVV10, 0.18 (40%) in optB88-vdW and 0.07 (16%) in RPBE. So rev-vdW-DF2 met our pass mark (20% in the layers, and 0.2 eV and 50% in the falls). No measured case was of a large ligand, or on Mo or a compound.", "For 42 random fragments and faces, a search twice as long from another seed differed by 0.010 eV a copy on average over 216 counts (4% of their mean change with coverage), and 0.24 at worst, where no atom of the slab had moved by over 0.8 Å. Where one had, it was 0.037 eV a copy on average over 69 counts (11% of their mean change with coverage), and 0.23 at worst.", "In 54 random cases with no spin in the narrower cells, VASP's r²SCAN+rVV10 gave the changes in a copy's mean energy with coverage within 0.011 eV of this program's on average (2.4% of their mean size), and 0.05 eV at worst."], "search": "At each count the learned potential PET-MAD began 64 to 96 relaxations, of ordered and random arrangements and of changes to the lowest. Another learned potential also ranked the lowest, with short anneals. DFT relaxed up to 5 of each count, and a lower one may exist.", "reaction": "5 CH4(g) → (Cp)* + 7.5 H2(g)", "how_to_read": "A further copy's energy is the mean for those added since the row before. Structures have z from the clean slab's highest atom, and leave out H. Distances between copies leave out H.", "clean_face_in_rev-vdW-DF2": {"sides_Å": [[10.36, 0.0], [-1.12, 10.3]], "repeats_of_its_smallest_cell": 3, "work_function_eV": 5.07, "highest_atoms_Å": "Si 7.35 4.27 -2.24; Si 4.27 0.84 -2.24; Si 0.07 7.71 -2.24; Mo 5.42 5.99 -2.35; Mo 2.34 2.56 -2.35; Mo 8.50 9.43 -2.35; Mo 9.78 3.63 -1.65; Mo 6.70 0.19 -1.65; Mo 2.50 7.06 -1.65; Mo 5.26 3.06 -1.21; Mo 1.06 9.92 -1.21; Mo 8.34 6.49 -1.21; Si 0.32 1.28 -1.00; Si 6.47 8.15 -1.00; Si 3.40 4.71 -1.00; Si 7.66 2.41 -0.60; Si 3.46 9.27 -0.60; Si 0.38 5.84 -0.60; Si 1.50 3.45 0.00; Si 8.78 0.02 0.00; Si 4.57 6.89 0.00; Si 6.31 5.17 0.00; Si 3.23 1.74 0.00; Si 9.38 8.61 0.00"}, "layers": [{"copies": 1, "per_nm²": 0.9, "each_further_copy_eV": {"rev-vdW-DF2": 5.37, "r²SCAN+rVV10": 6.03, "optB88-vdW": 5.36, "RPBE": 6.74, "range": "1.38 eV, 23% of their mean size (0.67 eV without RPBE)", "signs": "agree"}, "in_rev-vdW-DF2": {"copies_by_their_bonds": {"C to 1 Si (×2)": 1}, "bonds_to_the_slab_Å": {"C–Si": "1.99 to 2.22"}, "mean_bader_charge_e": -0.59, "work_function_eV": 4.23, "largest_move_of_a_slab_atom_Å": 0.3, "structure_Å": "C 1.67 3.05 1.79; C 2.92 2.24 1.98; C 2.52 1.01 2.57; C 1.11 0.95 2.64; C 0.59 2.16 2.21"}}, {"copies": 2, "per_nm²": 1.9, "each_further_copy_eV": {"rev-vdW-DF2": 5.66, "r²SCAN+rVV10": 6.36, "optB88-vdW": 5.59, "RPBE": 6.99, "range": "1.40 eV, 23% of their mean size (0.77 eV without RPBE)", "signs": "agree"}, "mean_of_all_copies_eV": {"rev-vdW-DF2": 5.51, "r²SCAN+rVV10": 6.19, "optB88-vdW": 5.47, "RPBE": 6.86}, "in_rev-vdW-DF2": {"copies_by_their_bonds": {"C to 1 Si": 1, "C to 1 Si (×2)": 1}, "bonds_to_the_slab_Å": {"C–Si": "1.98 to 2.23"}, "to_the_nearest_other_copy_Å": "4.08", "mean_bader_charge_e": -0.59, "work_function_eV": 3.94, "largest_move_of_a_slab_atom_Å": 0.4, "structure_Å": "C 2.17 2.06 2.26; C 1.37 3.26 1.87; C 2.11 4.39 2.48; C 3.24 3.91 3.08; C 3.27 2.48 2.97; C 7.83 9.91 1.81; C 9.05 9.04 2.00; C 8.59 7.82 2.57; C 7.18 7.82 2.63; C 6.71 9.05 2.20"}}, {"copies": 3, "per_nm²": 2.8, "each_further_copy_eV": {"rev-vdW-DF2": 5.77, "r²SCAN+rVV10": 6.4, "optB88-vdW": 5.82, "RPBE": 8.05, "range": "2.28 eV, 35% of their mean size (0.63 eV without RPBE)", "signs": "agree"}, "mean_of_all_copies_eV": {"rev-vdW-DF2": 5.6, "r²SCAN+rVV10": 6.26, "optB88-vdW": 5.59, "RPBE": 7.26}, "in_rev-vdW-DF2": {"copies_by_their_bonds": {"C to 1 Si": 1, "C to 1 Si (×2)": 1, "C to 1 Mo and 1 Si; C to 1 Si (×4)": 1}, "bonds_to_the_slab_Å": {"C–Mo": "2.46", "C–Si": "1.89 to 2.43"}, "to_the_nearest_other_copy_Å": "3.39 to 3.53", "mean_bader_charge_e": -1.25, "work_function_eV": 3.92, "largest_move_of_a_slab_atom_Å": 0.41, "structure_Å": "C 0.06 6.47 2.99; C 0.50 7.59 2.34; C -0.68 8.41 1.99; C -1.83 7.69 2.56; C -1.38 6.53 3.13; C 5.76 5.55 2.06; C 4.50 6.32 1.81; C 3.43 5.38 2.16; C 3.98 4.20 2.62; C 5.39 4.31 2.60; C 9.52 3.41 0.79; C 10.84 2.82 1.31; C 10.63 1.36 0.97; C 9.19 1.02 1.34; C 8.44 2.36 1.12"}}, {"copies": 4, "per_nm²": 3.7, "each_further_copy_eV": {"rev-vdW-DF2": 5.82, "r²SCAN+rVV10": 6.56, "optB88-vdW": 5.64, "RPBE": 7.36, "range": "1.72 eV, 27% of their mean size (0.92 eV without RPBE)", "signs": "agree"}, "mean_of_all_copies_eV": {"rev-vdW-DF2": 5.65, "r²SCAN+rVV10": 6.34, "optB88-vdW": 5.6, "RPBE": 7.28}, "in_rev-vdW-DF2": {"copies_by_their_bonds": {"C to 1 Si": 3, "C to 1 Mo and 1 Si; C to 1 Si (×4)": 1}, "bonds_to_the_slab_Å": {"C–Mo": "2.46", "C–Si": "1.89 to 2.42"}, "to_the_nearest_other_copy_Å": "3.32 to 3.39", "mean_bader_charge_e": -1.09, "work_function_eV": 4.11, "largest_move_of_a_slab_atom_Å": 0.56, "structure_Å": "C 4.93 -0.22 3.09; C 5.17 0.79 2.21; C 3.91 1.54 1.97; C 2.94 0.89 2.88; C 3.54 -0.16 3.51; C 5.68 5.95 2.33; C 4.39 6.52 1.86; C 3.37 5.59 2.39; C 3.99 4.64 3.16; C 5.41 4.85 3.12; C 9.48 3.40 0.79; C 10.80 2.80 1.31; C 10.59 1.34 0.94; C 9.15 1.00 1.33; C 8.40 2.34 1.11; C 10.32 6.42 2.97; C 10.84 7.51 2.31; C 9.73 8.43 2.00; C 8.54 7.81 2.60; C 8.90 6.60 3.15"}}, {"copies": 5, "per_nm²": 4.7, "mean_of_all_copies_eV": {"rev-vdW-DF2": 5.88, "r²SCAN+rVV10": 6.56, "optB88-vdW": 5.81, "RPBE": 7.61}, "in_rev-vdW-DF2": {"copies_by_their_bonds": {"C to 1 Si": 2, "C to 1 Si (×2)": 1, "C to 1 Si (×3)": 1, "C to 1 Mo; C to 1 Si (×4)": 1}, "bonds_to_the_slab_Å": {"C–Mo": "2.42", "C–Si": "1.86 to 2.14"}, "to_the_nearest_other_copy_Å": "2.89 to 3.23", "mean_bader_charge_e": -1.25, "work_function_eV": 3.8, "largest_move_of_a_slab_atom_Å": 1.53, "structure_Å": "C 3.02 1.39 3.05; C 3.37 2.22 1.93; C 2.28 3.26 1.84; C 1.38 2.97 2.94; C 1.83 1.84 3.62; C 7.64 5.33 2.78; C 7.09 6.06 3.79; C 5.65 5.87 3.77; C 5.34 5.03 2.73; C 6.58 4.64 2.03; C 0.50 6.32 1.49; C -0.29 7.65 1.77; C 0.63 8.43 2.65; C 1.81 7.82 2.82; C 1.91 6.54 2.04; C 8.34 2.04 3.41; C 8.70 0.77 3.99; C 9.49 0.08 3.11; C 9.67 0.88 1.88; C 8.94 2.14 2.18; C 5.12 10.19 0.78; C 6.33 9.42 1.28; C 6.00 8.00 0.87; C 4.56 7.85 1.36; C 3.95 9.25 1.09"}}, {"copies": 6, "per_nm²": 5.6, "mean_of_all_copies_eV": {"rev-vdW-DF2": 6.26, "r²SCAN+rVV10": 6.96, "optB88-vdW": 6.2, "RPBE": 8.08}, "in_rev-vdW-DF2": {"copies_by_their_bonds": {"C to 1 Si": 4, "C to 1 Si (×2)": 1, "C to 1 Mo; C to 1 Si (×2)": 1}, "bonds_to_the_slab_Å": {"C–Mo": "2.35", "C–Si": "1.93 to 2.11"}, "to_the_nearest_other_copy_Å": "2.83 to 2.97", "mean_bader_charge_e": -0.78, "work_function_eV": 3.63, "largest_move_of_a_slab_atom_Å": 0.38, "structure_Å": "C 4.48 6.69 4.16; C 3.85 6.32 3.02; C 4.84 6.28 1.89; C 6.09 6.80 2.53; C 5.86 7.01 3.86; C 7.31 10.40 4.07; C 6.79 9.85 2.94; C 7.82 9.85 1.86; C 8.96 10.57 2.49; C 8.65 10.86 3.79; C 2.49 9.58 3.23; C 3.56 9.17 2.44; C 3.88 10.15 1.45; C 2.97 11.31 1.75; C 2.12 10.86 2.84; C 1.39 3.62 4.10; C 0.69 3.26 2.98; C 1.64 3.08 1.84; C 2.94 3.51 2.43; C 2.79 3.76 3.75; C 7.94 2.74 1.56; C 8.36 4.12 1.94; C 7.73 4.48 3.10; C 6.78 3.46 3.46; C 6.88 2.43 2.56; C -0.06 7.93 2.34; C 0.46 8.48 1.02; C 1.56 7.45 0.66; C 1.00 6.16 1.26; C 0.20 6.61 2.42"}}], "denser_layers": "With 7 copies PET-MAD's relaxations left no such layer: two copies came within bonding distance (50 starts); a copy rose out of contact with the slab (9 starts); one of the slab's atoms left its site (5 starts). DFT didn't try that count. So the last row is where the search ended, and a real layer may saturate before or after it.", "whether_the_methods_agree_on_further_copies": {"margin_eV": 0.05, "on_each_member's_sign": {"agree": 4, "disagree": 0}, "on_each_pair's_order": {"agree": 4, "disagree": 1, "too_close_to_tell": 1}}, "doubts": ["Some of these results are doubtful; see the notes after them."], "notes_on_the_results": {"doubts": ["With 5 in the cell, atoms of the slab move by up to 1.5 Å, which the listed structures don't show. So those energies include a lifting of atoms or a rebuilding of the face, which wasn't searched for itself. They can lie several eV a cell above the lowest, so no further copy's energy is listed between such a row and the next."]}, "run_times": ["a search for a fragment's layers with the learned potential PET-MAD (150 atoms): 3,390 s on 16 vCPUs (Intel Xeon).", "anneals by molecular dynamics, and relaxations with a learned potential, and not DFT, 6 runs (70 to 120 atoms): 80 to 150 s each on one shared H100.", "relaxations with a learned potential, and not DFT, 6 runs (70 to 120 atoms): 2 to 3 s each on one shared H100.", "rev-vdW-DF2 relaxation of a slab in our DFT code, 27 runs (60 to 120 atoms): 26 to 390 s each on 16 vCPUs (AMD EPYC, Intel Xeon).", "rev-vdW-DF2 single point on a slab in our DFT code, with a search for lower electronic states, 8 runs (60 to 120 atoms): 21 to 750 s each on 16 vCPUs (AMD EPYC, Intel Xeon).", "r²SCAN+rVV10 single point on a slab in our DFT code, with a search for lower electronic states, 7 runs (60 to 120 atoms): 75 to 358 s each on 16 vCPUs (AMD EPYC, Intel Xeon).", "optB88-vdW single point on a slab in our DFT code, with a search for lower electronic states, 7 runs (60 to 120 atoms): 38 to 51 s each on 16 vCPUs (AMD EPYC, Intel Xeon).", "RPBE single point on a slab in our DFT code, with a search for lower electronic states, 7 runs (60 to 120 atoms): 22 to 102 s each on 16 vCPUs (AMD EPYC, Intel Xeon)."]}